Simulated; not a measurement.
{"formula": "C26H22Br2N2O4", "space_group": "P-1", "property": "Bader charges", "method": {"name": "r²SCAN+rVV10, with Bader's analysis of the density", "program": "our DFT code", "known_error": "In our tests on over 100 crystals, our DFT code's and VASP's mean charges of an element differed by 0.01 e in the median, and by about 0.3 e at most, in perchlorates, where our DFT code's match a calculation with all the electrons."}, "notes": ["Sites are numbered by element in the order of the structure's list, and are given only where an element's atoms differ by 0.05 e or more.", "A Bader charge is not an oxidation state: in a salt it's usually smaller, and in an alloy it also counts how the atoms share the space.", "Our own script averages the atoms' charges, and gives any maximum of the density on a bond between two like atoms of a non-metal or metalloid to those atoms.", "The remaining notes are on the crystal's structure and ground state.", "In a crystal of molecules, the gap in r²SCAN+rVV10 was typically 35 to 45% narrower than by G₀W₀ in our tests."], "structure": {"cell": {"a": 6.992, "b": 7.424, "c": 11.077, "alpha": 95.22, "beta": 93.64, "gamma": 103.07}, "sites": [["C", "2i", 0.0036, 0.1484, 0.1379], ["C", "2i", 0.0509, 0.5822, 0.9687], ["C", "2i", 0.0758, 0.2891, 0.0655], ["C", "2i", 0.1178, 0.0271, 0.1682], ["C", "2i", 0.1814, 0.5356, 0.6405], ["C", "2i", 0.2638, 0.299, 0.0274], ["C", "2i", 0.2819, 0.4101, 0.6843], ["C", "2i", 0.2902, 0.6971, 0.6016], ["C", "2i", 0.369, 0.1722, 0.0624], ["C", "2i", 0.4018, 0.6839, 0.2626], ["C", "2i", 0.4084, 0.3925, 0.3541], ["C", "2i", 0.487, 0.4456, 0.6881], ["C", "2i", 0.4943, 0.735, 0.6029], ["H", "2i", 0.0224, 0.5067, 0.6391], ["H", "2i", 0.0674, 0.9161, 0.2243], ["H", "2i", 0.1093, 0.5341, 0.8855], ["H", "2i", 0.1416, 0.8669, 0.8293], ["H", "2i", 0.1773, 0.6644, 0.0288], ["H", "2i", 0.2, 0.2834, 0.7155], ["H", "2i", 0.2493, 0.366, 0.3519], ["H", "2i", 0.329, 0.4021, 0.9695], ["H", "2i", 0.4246, 0.1381, 0.4285], ["H", "2i", 0.4236, 0.9095, 0.1837], ["H", "2i", 0.5158, 0.1776, 0.034], ["O", "2i", 0.2223, 0.6574, 0.2618], ["O", "2i", 0.4872, 0.1732, 0.7821], ["N", "2i", 0.2984, 0.0382, 0.1313], ["Br", "2i", 0.1564, 0.874, 0.546]], "relaxed_in": "r²SCAN+rVV10", "starting_structure": "a measured one from the Crystallography Open Database"}, "values": {"mean_charges_e": {"C": 0.2, "H": 0.13, "O": -1.24, "N": -1.35, "Br": -0.09}, "charges_of_unlike_sites_e": {"C1": -0.02, "C2": 0.02, "C3": 0.0, "C4": 0.53, "C5": 0.01, "C6": -0.02, "C7": -0.03, "C8": -0.13, "C9": 0.55, "C10": 1.67, "C11": -0.01, "C12": -0.02, "C13": 0.02, "H1": 0.12, "H2": 0.1, "H3": 0.04, "H4": 0.07, "H5": 0.04, "H6": 0.08, "H7": 0.08, "H8": 0.06, "H9": 0.09, "H10": 0.63, "H11": 0.06}, "mean_basin_volumes_Å3": {"C": 9.9, "H": 5.9, "O": 17.1, "N": 14.0, "Br": 35.4}}, "ground_state": {"method": "r²SCAN+rVV10", "program": "our DFT code", "energy_above_hull_meV_per_atom": 229, "magnetic_order": "none"}, "run_times": {"this_property": ["Our DFT code, r²SCAN+rVV10 single point with Bader charges (56 atoms, 80 k-points): 26 s on 16 vCPUs (AMD EPYC)."]}}